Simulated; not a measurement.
{"formula": "HgO", "space_group": "Pnma", "property": "dielectric response", "method": {"name": "r²SCAN perturbation theory for the field, and r²SCAN+rVV10 finite displacements for the vibrations, at 0 K", "program": "dft", "known_error": "In our tests against measurements, in r²SCAN, electronic permittivities of main-group and closed-shell compounds were typically 4% too high (65 crystals), and static ones under 20 were 4% off (85, mostly measured at room temperature)."}, "notes": ["In our tests on crystals that have gaps under 1.5 eV and no Pb or Bi, the electronic permittivity was up to 40% off.", "The indices and the reflectance, at normal incidence, hold well below the gap and above the vibrations, and the polarisability is by Clausius and Mossotti's relation. A single permittivity is a mean over directions, and the single index and the reflectance follow from the mean electronic permittivity. The principal indices are listed lowest first, and the birefringence is their spread.", "Tensors have x along a and y in the plane of a and b, and a Born tensor is that of the atom at its site's listed position, with a row for each direction of the field.", "The listed frequencies are harmonic, at Γ and transverse, with each degenerate set given once. Stability away from Γ wasn't calculated.", "The values leave out spin–orbit coupling.", "The remaining notes are on the crystal's structure and ground state.", "The gap in r²SCAN+rVV10 is typically 20 to 30% too narrow, by our tests."], "values": {"static_permittivity": 10.8, "electronic_permittivity": 5.73, "ionic_permittivity": 5.04, "refractive_index": 2.39, "principal_refractive_indices": [2.203, 2.325, 2.634], "birefringence": 0.432, "reflectance_below_the_gap": 0.169, "electronic_polarisability_Å3_per_formula_unit": 4.68, "static_permittivity_tensor": [[10.5, 0, 0], [0, 14.5, 0], [0, 0, 7.34]], "electronic_permittivity_tensor": [[6.94, 0, 0], [0, 4.85, 0], [0, 0, 5.4]], "born_charges_e": [{"site": "Hg", "mean": 2.0, "tensor": [[2.67, 0, 0.91], [0, 1.62, 0], [0.39, 0, 1.7]]}, {"site": "O", "mean": -2.0, "tensor": [[-2.67, 0, 0.02], [0, -1.62, 0], [-0.11, 0, -1.7]]}], "infrared_active_frequencies_cm-1": [62, 148, 168, 389, 480, 559, 578], "permittivity_that_each_adds": [0.44, 0.23, 3.22, 0.0, 0.42, 0.0, 0.73], "other_optical_frequencies_cm-1": [37, 42, 64, 67, 74, 83, 119, 124, 144, 254, 349, 481, 572, 588], "highest_polar_longitudinal_frequency_cm-1": 664}, "measured": ["Measured: refractive index 2.5 (293 K).", "Measured: refractive index 2.37 (yellow).", "Measured: size of the birefringence 0.28 (montroydite, at 671 nm, greatest minus least index, Li light).", "Measured: static permittivity 9.4 (yellow, 298 K, at 100 kHz).", "Measured: static permittivity 9.4 (298 K, yellow form, at 100 kHz).", "Measured: static permittivity 12.6 (298 K, red form, at 100 kHz)."], "structure": {"cell": {"a": 6.642, "b": 5.483, "c": 3.519}, "sites": [["Hg", "4c", 0.1143, 0.25, 0.2491], ["O", "4c", 0.3634, 0.25, 0.5858]], "relaxed_in": "r²SCAN+rVV10", "starting_structure": "a measured one from the Crystallography Open Database"}, "ground_state": {"method": "r²SCAN+rVV10", "program": "dft", "energy_above_hull_meV_per_atom": 0, "magnetic_order": "none"}, "notes_on_the_results": {"notes": ["Of the 5.04 that the ions add to the mean permittivity, 3.22 comes from the vibration at 168 cm⁻¹ (kinetic energy 93% O), 0.73 from that at 578 cm⁻¹ (90% O and 10% Hg) and 0.44 from that at 62 cm⁻¹ (97% Hg). The polar vibrations' mean frequency, weighted by what each adds and taken over inverse squares, is 144 cm⁻¹.", "The lowest optical vibration's kinetic energy is 95% Hg, and the highest one's 90% O.", "The structure's symmetry forbids piezoelectricity."]}, "run_times": {"this_property": ["r²SCAN+rVV10 finite-difference Γ-point phonons with their ground state (8 atoms, 120 k-points): 49 s on 16 vCPUs (AMD EPYC).", "r²SCAN DFPT permittivity and Born charges with their ground state (8 atoms, 120 k-points, 480-point k-mesh for the field's response in a reduced basis): 67 s on 16 vCPUs (AMD EPYC).", "Together these used 31 vCPU-minutes."]}}